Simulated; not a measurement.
{"formula": "Ca3AsN", "space_group": "Pm-3m", "property": "phonon spectrum", "method": {"name": "harmonic phonons by finite displacements in r²SCAN", "program": "Our DFT code for the forces and phonopy 4.13 for the interpolation, with our own scripts for the force constants and sums", "known_error": "In our tests of r²SCAN, 11 of 136 crystals with a measured structure had an imaginary mode, and in 7 crystals whose lowest mode was at 20i to 73i cm⁻¹, VASP's lay within 9 cm⁻¹ of it."}, "notes": ["The force constants are from frozen waves at 6 distinct wavevectors, on a superlattice that is at least 16 Å across.", "The LO–TO splitting is from Born charges and ε∞ found by perturbation theory in our DFT code with r²SCAN.", "The optical frequencies at Γ are without the shift of the longitudinal modes.", "The zone's boundary is listed only where a wave doubles the cell.", "The dispersion's lines are in the reciprocal axes of the conventional cell, and run from Γ up to the wave that doubles the primitive cell. A point with * is interpolated, which is least sure for the lowest branches, and can make a real mode imaginary. At ζ = 0 the longitudinal modes have their shift for that direction.", "A negative frequency is an imaginary one.", "The remaining notes are on the crystal's structure and ground state.", "A real form can lie above another if it is made at high pressure or temperature. DFT can also misrank two forms, as r²SCAN puts rutile above anatase, and hcp Co above bcc."], "caution": "Some of these results are doubtful; see the notes after them.", "structure": {"cell": {"a": 4.738}, "sites": [["Ca", "3c", 0, 0.5, 0.5], ["As", "1a", 0, 0, 0], ["N", "1b", 0.5, 0.5, 0.5]], "relaxed_in": "r²SCAN", "starting_structure": "a calculated one from the Materials Project"}, "values": {"has_imaginary_modes": true, "most_imaginary_frequency_cm-1": -54, "most_imaginary_at": "M", "highest_frequency_cm-1": 513, "optical_frequencies_at_gamma_cm-1": [98, 98, 98, 121, 121, 121, 265, 265, 265, 368, 368, 368], "highest_longitudinal_frequency_at_gamma_cm-1": 475, "frequencies_at_zone_boundary_cm-1": {"M": [-54, 94, 107, 107, 140, 140, 142, 142, 222, 225, 251, 358, 381, 459, 459], "R": [-49, -49, -49, 110, 110, 110, 207, 207, 207, 226, 226, 382, 475, 475, 475], "X": [88, 88, 92, 92, 127, 128, 140, 140, 192, 253, 253, 299, 380, 380, 513]}, "dispersion_cm-1": {"(ζ, 0, 0)": {"ζ = 0": [0, 0, 0, 98, 98, 121, 121, 121, 149, 265, 265, 272, 368, 368, 475], "ζ = 1/8*": [35, 35, 57, 98, 98, 122, 123, 123, 157, 263, 263, 275, 370, 370, 480], "ζ = 1/4*": [63, 63, 97, 97, 99, 125, 130, 130, 173, 259, 259, 284, 373, 373, 493], "ζ = 3/8*": [81, 81, 94, 94, 121, 127, 137, 137, 187, 255, 255, 294, 378, 378, 507], "ζ = 1/2": [88, 88, 92, 92, 127, 128, 140, 140, 192, 253, 253, 299, 380, 380, 513]}, "(ζ, ζ, 0)": {"ζ = 0": [0, 0, 0, 98, 98, 121, 121, 121, 149, 265, 265, 272, 368, 368, 475], "ζ = 1/8*": [48, 51, 73, 100, 101, 116, 124, 130, 159, 261, 262, 281, 371, 381, 477], "ζ = 1/4": [71, 83, 101, 103, 105, 118, 130, 139, 199, 250, 251, 307, 378, 415, 477], "ζ = 3/8*": [10, 93, 106, 108, 125, 134, 137, 141, 233, 235, 237, 340, 381, 447, 468], "ζ = 1/2": [-54, 94, 107, 107, 140, 140, 142, 142, 222, 225, 251, 358, 381, 459, 459]}, "(ζ, ζ, ζ)": {"ζ = 0": [0, 0, 0, 98, 98, 121, 121, 121, 149, 265, 265, 272, 368, 368, 475], "ζ = 1/8*": [57, 57, 85, 100, 100, 110, 135, 135, 160, 261, 261, 286, 382, 382, 473], "ζ = 1/4*": [68, 68, 80, 102, 102, 108, 170, 170, 199, 245, 245, 319, 420, 420, 467], "ζ = 3/8*": [21, 21, 21, 108, 108, 108, 197, 197, 212, 230, 230, 359, 459, 459, 470], "ζ = 1/2": [-49, -49, -49, 110, 110, 110, 207, 207, 207, 226, 226, 382, 475, 475, 475]}}, "density_of_states": {"bin_width_cm-1": 40, "percent_of_modes": [1, 7, 28, 10, 7, 10, 9, 3, 3, 6, 5, 8, 2], "percent_imaginary": 1.6}, "mean_frequency_cm-1": null, "zero_point_energy_meV_per_atom": null, "vibrational_entropy_J_per_K_mol_atoms": null, "isochoric_heat_capacity_J_per_K_mol_atoms": null}, "ground_state": {"method": "r²SCAN", "program": "our DFT code", "energy_above_hull_meV_per_atom": 6, "magnetic_order": "none"}, "notes_on_the_results": {"notes": ["There are imaginary modes at 2 of the 6 wavevectors that were calculated. The lowest calculated mode is 54i cm⁻¹ at M. It has 100% of its kinetic energy on Ca. Ca moves furthest. So the crystal would distort at 0 K, unless zero-point motion prevents it. Heat can make such a structure stable, which harmonic phonons can't show.", "The sums over the modes don't count as values, since they need every mode to be real. With every imaginary mode, which is 1.6% of all, taken as a real one of the same size, the sums over the zone give a mean frequency of 212 cm⁻¹, a zero-point energy of 39.4 meV per atom, and at 298 K an entropy of 31.2 and a heat capacity of 22.3 J/(K·mol of atoms). The lowest gap in the spectrum runs from 265 to 272 cm⁻¹.", "The remaining notes are on the crystal's structure and ground state.", "The crystal lies 6 meV per atom above another structure of this formula, a measured one (COD 1005009) in space group Pnma.", "At its size, the gap in r²SCAN is typically 20 to 40% too narrow, by our tests, and can be under half the real one."]}, "run_times": {"this_property": ["Our DFT code, r²SCAN single point, 10 runs: from 7 s (5 atoms, 256 k-points) to 30 s (10 atoms, 128 k-points) on 4 vCPUs (AMD EPYC), summing to 3.9 min.", "Our DFT code, r²SCAN single point, 6 runs (20 atoms, 64 k-points): 14 to 22 s each on 16 vCPUs (AMD EPYC), summing to 1.9 min.", "Our DFT code, r²SCAN DFPT permittivity and Born charges with their ground state (5 atoms, 256 k-points, further k-points of its own for the field's response): 22 s on 4 vCPUs (AMD EPYC).", "phonopy, phonon spectrum and thermal properties from given force constants (5 atoms): 2 s on 4 vCPUs (AMD EPYC).", "phonopy, phonon density of states from given force constants (5 atoms): 3 s on 4 vCPUs (AMD EPYC).", "phonopy, phonon dispersion from given force constants (5 atoms): 2 s on 4 vCPUs (AMD EPYC).", "Together these used 48 vCPU-minutes."]}}